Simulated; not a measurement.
{"formula": "K3Cu2O4", "space_group": "Cmcm", "property": "band gap and magnetic moments under pressure", "method": {"name": "r²SCAN, from cells of slightly less and more volume with the shape and atoms relaxed, at 0 K", "program": "dft", "known_error": "In our tests of r²SCAN on nine mostly stiff crystals without moments, the gap's dE/d ln V was on average 1.0 eV from the measured one and its dE/dP 7 meV per GPa, though a soft crystal's error per GPa can be many times that, and those tests say nothing of a magnet's slopes."}, "notes": ["The remaining notes are on the crystal's structure and ground state.", "r²SCAN can choose the wrong magnetic order, or give one to a crystal that really has none."], "caution": "Some of these results are doubtful; see the notes after them.", "structure": {"cell": {"a": 6.084, "b": 8.984, "c": 10.823}, "sites": [["K", "4c", 0, 0.304, 0.25], ["K", "8f", 0, 0.3474, 0.5678], ["Cu", "4a", 0, 0, 0], ["Cu", "4c", 0, 0.9361, 0.25], ["O", "16h", 0.2047, 0.0641, 0.6128]], "relaxed_in": "r²SCAN", "starting_structure": "a calculated one from the Materials Project"}, "values": {"gap_slope_with_pressure_meV_per_GPa": -12.9, "gap_slope_with_log_volume_eV": 0.57, "least_direct_gap_slope_with_log_volume_eV": 0.78, "log_moment_slope_with_log_volume": 0.06, "hydrostatic_bulk_modulus_GPa": 44.4}, "ground_state": {"method": "r²SCAN", "program": "dft", "energy_above_hull_meV_per_atom": 0, "band_gap_eV": 0.53, "magnetic_order": "antiferromagnetic"}, "notes_on_the_results": {"notes": ["With 2% less and more volume (steps of 0.02 in ln V), and the shape and atoms relaxed, in the same magnetic order, the pressure changes by +0.94 and −0.84 GPa, which is a bulk modulus of 44.4 GPa. Each 1% of volume changes a by 0.26%, b by 0.51% and c by 0.22%.", "The r²SCAN gap changes by −12 meV when squeezed and by +11 meV when stretched, so dE/d ln V is 0.57 eV and dE/dP is −12.9 meV per GPa.", "The least direct gap changes by −16 meV when squeezed and by +15 meV when stretched, so its dE/d ln V is 0.78 eV and its dE/dP is −17.5 meV per GPa.", "The integral of the spin density's size, which is 0.13 μB per atom, changes by −0.12% when squeezed and by +0.10% when stretched, so d ln m/d ln V is 0.06.", "A slope of under 1 eV in the volume is within the method's error, so even its sign is unsure.", "The remaining notes are on the crystal's structure and ground state.", "Without a U, the gap in r²SCAN of a compound with moments on an open d shell can be several times too narrow."]}, "run_times": {"this_property": ["r²SCAN relaxation in a fixed cell, 7 runs (36 atoms, 72 k-points, spin-polarised): from 48 s (1 step) to 2.4 min (4 steps) on 16 vCPUs (AMD EPYC), summing to 11 min.", "r²SCAN single point with band energies, 3 runs (36 atoms, 72 k-points, bands at 76 k-points, spin-polarised): 80 to 89 s each on 16 vCPUs (AMD EPYC), summing to 4.2 min.", "Together these used 4.0 vCPU-hours."]}}